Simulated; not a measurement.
{"formula": "Pd3CuGa", "space_group": "Cmcm", "property": "orbital make-up of the electronic states", "method": {"name": "r²SCAN, with Löwdin's projections of the states", "program": "our DFT code", "known_error": "In our tests on 61 crystals, our DFT code and VASP agreed within 0.05 eV on a centre and 1 point on a share nine times in ten, but another choice of orbitals often changes a share by 10 to 60% of itself, and typically moves a centre by 0.1 eV, or by 0.3 for an early metal's d and 0.7 for a metal's p."}, "notes": ["Our DFT code projects the states on free atoms' orbitals, made orthogonal by Löwdin's method, and our own script averages over energy, so counts and shares are approximate.", "A shell's centre is the mean energy of the middle 80% of its filled states, over all its element's atoms, and its marks are the means around their 10% and 90% points. Its count includes its share of the bonds, so a formally empty shell has one too.", "Energies are from the Fermi level, and states are counted down to −12 eV, or −17 for Ga 4s and Ga 4p. A shell may have gaps between its marks, so its centre is a mean and needn't be a level. Weight in a distant band can pull a mark far out, and the centre too.", "Densities of states are of both spins, and are converged to about 5%, except beside narrow peaks and in dips. Those at the Fermi level are averaged over about 0.1 eV, so beside a steep edge they take in its tail.", "The rest of the states lies in shells that aren't named, such as most elements' outer s, or in no orbital, as between the atoms. Most metals' empty p shells aren't projected on, so their neighbours' counts and shares take in part of that weight."], "values": {"filled_shells": {"Pd 4d": {"electrons_per_atom": 9.4, "centre_eV": -3.07, "lower_mark_eV": -5.0, "upper_mark_eV": -1.2}, "Cu 3d": {"electrons_per_atom": 9.8, "centre_eV": -2.51, "lower_mark_eV": -4.2, "upper_mark_eV": -1.3}, "Ga 4s": {"electrons_per_atom": 1.2, "centre_eV": -7.28, "lower_mark_eV": -9.0, "upper_mark_eV": -1.8}, "Ga 4p": {"electrons_per_atom": 2.2, "centre_eV": -4.2, "lower_mark_eV": -6.2, "upper_mark_eV": -1.0}}, "states_at_the_fermi_level_per_eV_per_atom": 0.27, "mean_states_per_eV_per_atom_in_ranges_from_the_fermi_level": {"−1.5 to 0 eV": 0.89, "−0.3 to 0 eV": 0.26, "0 to 0.3 eV": 0.28, "0 to 1.5 eV": 0.32}, "shares_at_the_fermi_level_percent": {"Pd 4d": 44, "Ga 4p": 23, "Cu 3d": 9, "Ga 4s": 4, "the rest": 20}, "states_at_the_fermi_level_per_eV_per_atom_of_its_element": {"Pd 4d": 0.2, "Cu 3d": 0.12, "Ga 4s": 0.054, "Ga 4p": 0.31}}, "structure": {"cell": {"a": 4.126, "b": 16.369, "c": 4.126}, "sites": [["Pd", "4c", 0, 0.0592, 0.25], ["Pd", "4c", 0, 0.2499, 0.25], ["Pd", "4c", 0, 0.4413, 0.25], ["Cu", "4c", 0, 0.6517, 0.25], ["Ga", "4c", 0, 0.8494, 0.25]], "relaxed_in": "r²SCAN", "starting_structure": "a calculated one from the Alexandria database"}, "ground_state": {"method": "r²SCAN", "program": "our DFT code", "energy_above_hull_meV_per_atom": 6, "magnetic_order": "none"}, "notes_on_the_results": {"notes": ["Within 1.5 eV of the Fermi level the density of states, per eV and atom and averaged over about 0.1 eV, is highest (1.73) at the lower end of that range. Within 1.5 eV of the Fermi level it is lowest (0.26) at −0.30 eV."]}, "run_times": {"this_property": ["Our DFT code, r²SCAN single point with density of states (10 atoms, 9×9×9 k-mesh, 16×16×16 k-mesh for the density of states): 49 s on 16 vCPUs (AMD EPYC)."]}}